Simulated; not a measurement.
{"formula": "Sn2WO5", "space_group": "P2_1/c", "property": "dielectric response", "method": {"name": "r²SCAN perturbation theory for the field, and r²SCAN+rVV10 finite displacements for the vibrations, at 0 K", "program": "dft", "known_error": "In our tests against measurements, in r²SCAN, electronic permittivities over 5, in transition metals' compounds, were typically 16% too high (12 crystals), and static ones from 20 to 40 were 16% off (20, mostly measured at room temperature)."}, "notes": ["The indices and the reflectance, at normal incidence, hold well below the gap and above the vibrations, and the polarisability is by Clausius and Mossotti's relation. A single permittivity is a mean over directions, and the single index and the reflectance follow from the mean electronic permittivity. The principal indices are listed lowest first, and the birefringence is their spread.", "Tensors have x along a and y in the plane of a and b, and a Born tensor is that of the atom at its site's listed position, with a row for each direction of the field. An element's sites are numbered in the structure's order.", "The listed frequencies are harmonic, at Γ and transverse, with each degenerate set given once. Stability away from Γ wasn't calculated.", "The values leave out spin–orbit coupling.", "The remaining notes are on the crystal's structure and ground state.", "The gap in r²SCAN+rVV10 is typically 20 to 30% too narrow, by our tests."], "caution": "Some of these results are doubtful; see the notes after them.", "structure": {"cell": {"a": 7.943, "b": 13.651, "c": 10.61, "beta": 114.41}, "sites": [["Sn", "4e", 0.059, 0.1501, 0.1083], ["Sn", "4e", 0.1931, 0.0982, 0.7984], ["Sn", "4e", 0.2601, 0.6476, 0.041], ["Sn", "4e", 0.4036, 0.6019, 0.7297], ["W", "4e", 0.2243, 0.168, 0.4626], ["W", "4e", 0.4317, 0.6736, 0.3954], ["O", "4e", 0.0161, 0.2157, 0.4862], ["O", "4e", 0.1479, 0.0587, 0.3755], ["O", "4e", 0.1756, 0.2372, 0.2921], ["O", "4e", 0.2212, 0.7193, 0.4167], ["O", "4e", 0.3082, 0.1134, 0.6507], ["O", "4e", 0.3119, 0.1809, 0.0617], ["O", "4e", 0.3516, 0.5633, 0.3046], ["O", "4e", 0.3741, 0.7419, 0.2206], ["O", "4e", 0.4825, 0.119, 0.9201], ["O", "4e", 0.4856, 0.1773, 0.5161]], "relaxed_in": "r²SCAN+rVV10", "starting_structure": "a calculated one from the Materials Project"}, "values": {"static_permittivity": 23.2, "electronic_permittivity": 5.41, "ionic_permittivity": 17.7, "refractive_index": 2.33, "principal_refractive_indices": [2.174, 2.353, 2.442], "birefringence": 0.268, "reflectance_below_the_gap": 0.159, "electronic_polarisability_Å3_per_formula_unit": 18.6, "static_permittivity_tensor": [[31.2, 0, -5.1], [0, 13.2, 0], [-5.1, 0, 25.1]], "electronic_permittivity_tensor": [[5.54, 0, 0.03], [0, 4.73, 0], [0.03, 0, 5.96]], "born_charges_e": [{"site": "Sn1", "mean": 3.33, "tensor": [[4.32, 0.1, -0.55], [0.05, 2.55, -0.11], [-0.22, 0.09, 3.13]]}, {"site": "Sn2", "mean": 3.12, "tensor": [[2.9, -0.18, -0.23], [0.01, 3.88, 0.21], [-0.05, 0.42, 2.58]]}, {"site": "Sn3", "mean": 3.33, "tensor": [[4.12, 0.07, -0.51], [0.1, 2.72, -0.19], [-0.23, -0.07, 3.14]]}, {"site": "Sn4", "mean": 2.74, "tensor": [[2.68, 0, -0.28], [0, 2.75, 0.19], [-0.36, 0.53, 2.78]]}, {"site": "W1", "mean": 6.55, "tensor": [[6.79, 0.16, 0.31], [0.34, 4.69, -0.69], [-0.09, -1.42, 8.18]]}, {"site": "W2", "mean": 7.02, "tensor": [[7.26, 0.16, 0.2], [0.18, 5.5, -0.35], [-0.13, -1.24, 8.32]]}, {"site": "O1", "mean": -2.68, "tensor": [[-4.86, 0.62, 0.38], [0.51, -1.9, -0.45], [0.07, -0.71, -1.29]]}, {"site": "O2", "mean": -1.75, "tensor": [[-0.67, -0.43, -0.15], [-0.36, -2.61, -0.7], [-0.15, -0.91, -1.97]]}, {"site": "O3", "mean": -2.78, "tensor": [[-1.05, -0.41, 0.31], [-0.08, -2.93, 0.34], [0.42, 0.56, -4.37]]}, {"site": "O4", "mean": -2.76, "tensor": [[-5.0, 0.7, 0.43], [0.62, -1.97, -0.46], [0.16, -0.78, -1.32]]}, {"site": "O5", "mean": -2.75, "tensor": [[-2.56, -0.05, 0.31], [-0.16, -1.2, 1.02], [0.42, 1.2, -4.49]]}, {"site": "O6", "mean": -2.84, "tensor": [[-5.0, 0.14, -0.39], [0.24, -1.64, 0.27], [-0.25, 0.05, -1.89]]}, {"site": "O7", "mean": -2.25, "tensor": [[-0.95, -0.68, -0.04], [-0.75, -3.83, -0.84], [-0.04, -1.01, -1.95]]}, {"site": "O8", "mean": -2.72, "tensor": [[-1.02, -0.56, 0.28], [-0.12, -3.02, 0.45], [0.36, 0.7, -4.11]]}, {"site": "O9", "mean": -2.74, "tensor": [[-2.42, 0.17, 0.37], [-0.07, -1.2, -0.87], [0.39, -1.36, -4.6]]}, {"site": "O10", "mean": -2.82, "tensor": [[-4.54, -0.29, -0.44], [-0.36, -1.78, -0.23], [-0.31, 0.01, -2.13]]}], "infrared_active_frequencies_cm-1": [45, 49, 50, 64, 64, 67, 74, 77, 79, 80, 82, 84, 87, 91, 96, 103, 106, 111, 112, 127, 132, 138, 146, 148, 149, 150, 161, 162, 164, 165, 171, 177, 183, 194, 204, 206, 208, 213, 215, 222, 229, 239, 244, 247, 248, 260, 275, 278, 292, 297, 303, 310, 313, 322, 327, 332, 347, 350, 369, 381, 383, 404, 426, 436, 440, 442, 464, 477, 480, 492, 493, 505, 513, 538, 553, 558, 561, 565, 584, 608, 615, 624, 649, 661, 675, 758, 765, 780, 784, 884, 888, 935, 942], "permittivity_that_each_adds": [0.02, 0.47, 0.42, 1.66, 0.0, 0.12, 0.02, 0.14, 0.1, 0.04, 0.06, 1.11, 0.0, 1.39, 0.04, 0.25, 0.08, 0.57, 0.23, 0.21, 0.03, 0.39, 0.0, 3.05, 0.01, 0.07, 0.35, 0.37, 0.0, 0.01, 0.26, 0.49, 0.0, 0.03, 0.06, 0.01, 0.04, 0.08, 0.01, 0.0, 0.04, 0.01, 0.0, 0.0, 0.0, 0.0, 0.28, 1.02, 0.03, 0.2, 0.15, 0.06, 0.01, 0.03, 0.01, 0.37, 0.23, 0.01, 0.0, 0.0, 0.03, 0.71, 0.04, 0.01, 0.0, 0.0, 0.06, 0.03, 0.01, 0.02, 0.15, 0.08, 0.71, 0.55, 0.07, 0.04, 0.21, 0.02, 0.05, 0.02, 0.02, 0.01, 0.08, 0.06, 0.0, 0.06, 0.0, 0.01, 0.02, 0.04, 0.01, 0.02, 0.01], "other_optical_frequencies_cm-1": [16, 27, 42, 45, 49, 52, 61, 62, 66, 69, 76, 77, 77, 81, 84, 87, 88, 91, 104, 106, 109, 111, 124, 131, 138, 140, 146, 150, 155, 159, 163, 164, 169, 171, 177, 181, 191, 194, 200, 203, 210, 211, 219, 222, 226, 235, 245, 247, 260, 274, 282, 294, 299, 310, 316, 319, 328, 335, 346, 360, 361, 374, 382, 389, 404, 428, 436, 436, 444, 467, 476, 485, 492, 493, 513, 514, 532, 551, 562, 564, 568, 592, 608, 619, 625, 656, 669, 677, 748, 759, 760, 766, 883, 889, 933, 938], "highest_polar_longitudinal_frequency_cm-1": 945}, "ground_state": {"method": "r²SCAN+rVV10", "program": "dft", "energy_above_hull_meV_per_atom": 29, "magnetic_order": "none"}, "notes_on_the_results": {"notes": ["Of the 17.7 that the ions add to the mean permittivity, 3.05 comes from the vibration at 148 cm⁻¹ (kinetic energy 40% Sn, 36% O and 24% W) and 1.66 from that at 64 cm⁻¹ (88% Sn). The lowest vibration that adds 0.1 or more is at 49 cm⁻¹ (69% Sn and 21% W), and adds 0.47. The polar vibrations' mean frequency, weighted by what each adds and taken over inverse squares, is 107 cm⁻¹.", "The lowest optical vibration's kinetic energy is 49% Sn, 36% W and 15% O, and the highest one's 93% O.", "The lowest frequency is too near zero to tell whether the crystal would distort, since for such a vibration a real one under 20 cm⁻¹ can't be told from an imaginary one.", "The structure's symmetry forbids piezoelectricity."]}, "run_times": {"this_property": ["r²SCAN+rVV10 finite-difference Γ-point phonons with their ground state (64 atoms, 20 k-points): 45 min on 16 vCPUs (AMD EPYC).", "r²SCAN DFPT permittivity and Born charges with their ground state (64 atoms, 20 k-points, further k-points of its own for the field's response): 7 s on one H100 GPU.", "Together these used 12 vCPU-hours and 7 s of an H100."]}}